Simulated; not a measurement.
{"material": "amorphous SiO₂/largely crystalline HfO₂ with an oxide layer of 50% Ba and 50% Tl, at 10.9×10¹⁴ cations/cm²", "family": "thinner and thicker dipole layers between amorphous silica and largely crystalline hafnia", "design": {"dopant": "Tl", "codopant": "Ba", "share": 50, "cations": 12}, "added_cations_1e14_per_cm2": {"Ba": 5.44, "Tl": 5.44}, "method": "Learned potentials made this structure. NEP89 quenched the two films, and PET-MAD relaxed them, and then, with every mass set to 25 u, melted the middle of the stack at 5000 K, held it at 3200 K for 4.5 ps, cooled it to 1400 K in 9 ps and then to 100 K, and relaxed it. r²SCAN at 500 eV (PAW, Γ point, dipole correction) then relaxed it for up to 12 steps, towards 0.12 eV/Å. Atoms tagged 0 stayed where the potentials put them, and those tagged 2 moved as one body. The undoped stacks' and crystalline oxides' values were calculated beforehand in the DFT code, with the same PAW files. A threshold shift is the vacuum step of a blank, which is the same stack with a layer of HfO₂, less this stack's. The blank's layer has as many cations as this one. What HSE06 adds to the blank is taken from a blank with eight. No cell was tested for whether bonds still join the silica to the hafnia.", "check_against_measurements": "At this dose the method failed its check. With La, Al and Y, mean shifts from the blank were 0.37 V off, where predicting no shift gives 0.29, though the three came out in the measured order. From the stack with no layer, which wasn't the check's zero, they were 0.20 V off. The measured values were interpolated or scaled from other doses, and the other elements and quantities are unchecked at this one. No measured shift was compared for Ba. No measured shift was compared for Tl.", "limits": "There is no silicon channel, gate metal or fixed charge, and the layer was put at the interface by hand. The potentials have no explicit long-range electrostatics. PET-MAD's energies favour large dipoles more than r²SCAN's do, so it probably exaggerates differences between layers. The slab's free faces can set its gap. The melt's height is fixed by an assumed volume for each oxide, which the added thickness mostly repeats.", "note": "This is one small glass. Its step scatters from glass to glass by 0.6 to 1.2 V, depending on the layer, so only the mean of many is a prediction. A state's shares are as the DFT code divides it among the atoms, and another division would give other shares.", "zero_of_the_shifts": "The blank only adds HfO₂ to HfO₂, which should shift nothing, yet its vacuum step lies 0.41 ± 0.05 V from that of the stack with no layer, for an unknown cause. So the zero of these shifts is unsure by about that much, and those from the blank were mostly more negative than the measured ones.", "threshold_shift_of_all_cells_V": {"mean": -1.543, "standard_error": 0.081, "cells": 124, "mean_from_the_stack_with_no_layer": -1.138}, "r2SCAN": {"vacuum_step_hafnia_less_silica_eV": 1.058, "slab_gap_eV": 2.28, "highest_filled_state_shares": {"O": 0.6, "Si": 0.0, "Hf": 0.02, "Tl": 0.36, "Ba": 0.02}, "lowest_empty_state_shares": {"O": 0.4, "Si": 0.13, "Hf": 0.0, "Tl": 0.42, "Ba": 0.04}, "threshold_shift_V": -2.405, "largest_force_left_eV_per_angstrom": 0.182, "dopants": {"Ba": {"effective_coordination_number": 4.76, "oxygen_bond_angstrom": 2.637, "share_of_its_oxygens_on_Si": 0.45, "share_of_its_oxygens_on_Hf": 0.5}, "Tl": {"effective_coordination_number": 2.88, "oxygen_bond_angstrom": 2.504, "share_of_its_oxygens_on_Si": 0.5, "share_of_its_oxygens_on_Hf": 0.44}}, "Si_O_Si_bridges": 44, "oxygens_on_one_Si": 8, "O_O_bonds": 0}, "HSE06_on_that_structure": {"vacuum_step_hafnia_less_silica_eV": 1.054, "slab_gap_eV": 2.803}, "structure_from_the_learned_potentials": {"cell_angstrom": [10.5, 10.5, 31.0], "elements": "O Si Si Si O O O Si O O O O O O O Si O O Si Si O O Si O O Si O O Si O Si O Si O Si O O O Si O O O O O Si Si O O O Si O O O O Si O O Si O O O O O Si O Si O Si Si Si O O O O Hf O O O Hf Hf O Hf O Hf Hf O O Hf O O O O Hf O O O O Hf Hf O O O Hf O O Hf O O O O Hf O Hf Hf O O Hf Hf Hf O O O O O O O O O Hf O O Hf Hf Hf Hf O O O O Hf O O O O Tl Tl Tl Tl Ba Ba Ba O O O O O Ba O Tl Ba Ba O O O Tl", "tags": "000101011001010100111011011100010111100000010000100101010111101011000101121212111112222212121112122222221121222112121211212212111121221211222111111111111111111111111", "positions_angstrom": [[7.743, 0.365, 5.663], [9.655, 6.299, 8.282], [7.18, 1.645, 6.538], [9.632, 7.574, 10.875], [1.966, 5.513, 5.865], [2.928, 4.012, 9.807], [10.245, 7.582, 7.497], [1.467, 9.241, 10.243], [3.838, 2.187, 14.708], [6.762, 8.245, 5.468], [7.498, 1.3, 8.116], [0.073, 8.488, 9.944], [8.402, 5.485, 7.631], [6.936, 10.048, 12.914], [0.429, 5.288, 8.203], [10.308, 10.15, 14.647], [3.124, 0.401, 6.889], [3.268, 7.054, 7.627], [1.227, 7.936, 12.762], [2.673, 3.62, 11.336], [6.622, 5.551, 11.384], [9.973, 4.476, 5.912], [5.45, 6.613, 11.203], [4.361, 6.43, 12.408], [5.882, 6.712, 7.456], [3.058, 5.805, 13.108], [9.16, 6.446, 9.822], [7.165, 10.244, 10.245], [1.796, 0.036, 7.759], [5.55, 1.588, 6.339], [4.544, 6.226, 8.214], [8.426, 8.368, 11.546], [3.195, 3.532, 8.306], [3.483, 4.776, 14.264], [4.371, 3.415, 13.835], [4.009, 3.194, 12.187], [2.121, 4.973, 12.056], [1.057, 1.199, 8.654], [6.973, 10.341, 8.665], [4.412, 6.795, 5.329], [4.245, 4.676, 7.832], [9.366, 8.758, 5.477], [4.045, 2.17, 8.414], [7.355, 3.962, 18.073], [7.913, 9.271, 6.058], [8.308, 4.665, 6.234], [7.144, 5.593, 5.43], [2.264, 9.379, 8.805], [5.885, 3.768, 14.162], [2.872, 6.86, 6.05], [5.365, 10.351, 8.307], [4.679, 6.457, 9.787], [7.734, 9.245, 7.706], [2.164, 8.436, 11.492], [6.051, 6.814, 5.844], [9.666, 2.183, 10.327], [7.751, 3.126, 6.208], [7.761, 0.889, 13.581], [1.004, 0.122, 10.928], [5.852, 8.202, 11.345], [0.004, 7.058, 12.149], [1.903, 3.441, 7.294], [2.168, 7.02, 13.708], [0.908, 4.65, 6.771], [1.564, 2.47, 11.23], [7.072, 9.226, 11.536], [0.64, 10.018, 6.788], [0.274, 8.526, 6.297], [4.538, 0.976, 7.457], [0.606, 1.542, 10.222], [1.712, 7.989, 5.659], [7.602, 2.098, 12.554], [6.028, 5.712, 20.044], [2.191, 5.785, 23.85], [9.996, 2.3, 21.48], [10.164, 2.29, 23.643], [7.085, 7.58, 18.162], [2.192, 9.286, 23.852], [2.032, 0.417, 20.27], [4.6, 5.728, 21.468], [5.862, 9.325, 20.032], [9.967, 5.734, 21.456], [0.795, 9.274, 20.01], [3.657, 9.284, 25.25], [6.322, 0.541, 24.148], [7.437, 2.292, 23.851], [4.909, 5.79, 23.666], [6.322, 7.539, 24.148], [9.374, 0.497, 13.591], [4.952, 0.538, 25.623], [8.785, 3.987, 21.593], [7.767, 4.041, 25.667], [9.859, 9.291, 21.536], [6.066, 4.048, 22.024], [0.731, 1.9, 19.836], [7.434, 9.291, 23.853], [0.739, 4.02, 21.944], [3.657, 2.284, 25.25], [8.914, 2.289, 25.231], [10.206, 7.54, 25.598], [7.766, 0.542, 25.666], [10.162, 5.788, 23.643], [3.656, 5.784, 25.248], [4.909, 9.29, 23.667], [0.822, 7.549, 22.04], [4.668, 10.165, 18.481], [2.509, 7.534, 25.666], [8.475, 9.344, 19.906], [2.509, 4.034, 25.666], [4.952, 7.536, 25.623], [1.077, 0.534, 24.131], [3.601, 3.924, 21.271], [2.083, 7.523, 20.435], [1.077, 4.034, 24.128], [3.431, 6.179, 19.787], [2.509, 0.534, 25.671], [7.348, 4.002, 20.121], [8.914, 5.788, 25.23], [4.753, 2.375, 21.616], [6.096, 0.491, 22.014], [10.207, 4.036, 25.599], [8.823, 7.532, 21.673], [10.204, 0.539, 25.598], [4.952, 4.038, 25.624], [6.049, 7.572, 21.927], [4.91, 2.291, 23.667], [4.435, 9.54, 16.674], [3.494, 7.538, 21.922], [4.65, 9.221, 21.627], [8.814, 0.542, 21.764], [2.192, 2.283, 23.852], [7.338, 7.488, 20.172], [1.076, 7.535, 24.128], [8.913, 9.289, 25.231], [7.282, 0.547, 20.299], [7.436, 5.79, 23.851], [3.322, 9.164, 19.837], [8.529, 2.164, 19.877], [7.767, 7.539, 25.665], [6.322, 4.04, 24.149], [10.162, 9.289, 23.643], [0.703, 6.13, 19.874], [0.868, 0.507, 22.015], [5.959, 2.31, 20.055], [9.103, 5.233, 17.208], [10.028, 8.097, 17.906], [5.396, 5.989, 17.729], [1.097, 3.156, 15.065], [6.96, 8.98, 16.051], [5.863, 2.5, 16.652], [7.139, 3.124, 10.405], [3.341, 1.127, 18.758], [9.432, 9.299, 15.669], [6.53, 0.453, 18.197], [3.579, 0.626, 21.557], [0.858, 0.61, 15.41], [2.061, 4.047, 19.102], [0.286, 3.511, 17.164], [7.12, 5.644, 13.827], [3.197, 10.297, 14.646], [9.661, 1.418, 17.65], [8.545, 5.79, 19.881], [0.781, 9.176, 13.672], [7.24, 0.99, 15.091], [9.734, 3.478, 12.51]]}, "structure_after_r2SCAN": {"cell_angstrom": [10.5, 10.5, 31.0], "elements": "O Si Si Si O O O Si O O O O O O O Si O O Si Si O O Si O O Si O O Si O Si O Si O Si O O O Si O O O O O Si Si O O O Si O O O O Si O O Si O O O O O Si O Si O Si Si Si O O O O Hf O O O Hf Hf O Hf O Hf Hf O O Hf O O O O Hf O O O O Hf Hf O O O Hf O O Hf O O O O Hf O Hf Hf O O Hf Hf Hf O O O O O O O O O Hf O O Hf Hf Hf Hf O O O O Hf O O O O Tl Tl Tl Tl Ba Ba Ba O O O O O Ba O Tl Ba Ba O O O Tl", "tags": "000101011001010100111011011100010111100000010000100101010111101011000101121212111112222212121112122222221121222112121211212212111121221211222111111111111111111111111", "positions_angstrom": [[7.743, 0.365, 5.663], [9.655, 6.299, 8.282], [7.18, 1.645, 6.538], [9.656, 7.626, 10.889], [1.966, 5.513, 5.865], [2.984, 3.94, 9.834], [10.245, 7.582, 7.497], [1.511, 9.271, 10.262], [3.445, 2.046, 14.848], [6.762, 8.245, 5.468], [7.498, 1.3, 8.116], [0.046, 8.63, 9.999], [8.402, 5.485, 7.631], [6.857, 10.104, 12.834], [0.429, 5.288, 8.203], [10.358, 9.918, 14.574], [3.124, 0.401, 6.889], [3.268, 7.054, 7.627], [1.34, 7.858, 12.694], [2.535, 3.558, 11.323], [6.604, 5.376, 11.283], [9.973, 4.476, 5.912], [5.488, 6.495, 11.184], [4.426, 6.268, 12.412], [5.882, 6.712, 7.456], [3.096, 5.695, 13.098], [9.195, 6.519, 9.806], [7.129, 10.172, 10.233], [1.796, 0.036, 7.759], [5.55, 1.588, 6.339], [4.544, 6.226, 8.214], [8.436, 8.354, 11.598], [3.195, 3.532, 8.306], [3.432, 4.643, 14.257], [4.106, 3.15, 13.907], [3.707, 2.924, 12.263], [2.123, 4.969, 12.012], [1.057, 1.199, 8.654], [6.973, 10.341, 8.665], [4.412, 6.795, 5.329], [4.245, 4.676, 7.832], [9.366, 8.758, 5.477], [4.045, 2.17, 8.414], [7.604, 3.14, 17.851], [7.913, 9.271, 6.058], [8.308, 4.665, 6.234], [7.144, 5.593, 5.43], [2.264, 9.379, 8.805], [5.668, 3.262, 14.136], [2.872, 6.86, 6.05], [5.365, 10.351, 8.307], [4.664, 6.467, 9.78], [7.734, 9.245, 7.706], [2.235, 8.361, 11.406], [6.051, 6.814, 5.844], [9.456, 1.827, 10.254], [7.751, 3.126, 6.208], [7.844, 0.75, 13.644], [1.206, 0.192, 10.948], [5.897, 8.079, 11.375], [0.065, 7.041, 12.102], [1.903, 3.441, 7.294], [2.253, 6.951, 13.668], [0.908, 4.65, 6.771], [1.227, 2.668, 11.086], [7.057, 9.173, 11.546], [0.64, 10.018, 6.788], [0.274, 8.526, 6.297], [4.538, 0.976, 7.457], [0.485, 1.476, 10.2], [1.712, 7.989, 5.659], [7.849, 2.13, 12.84], [6.184, 4.98, 19.769], [2.367, 5.059, 23.586], [10.172, 1.588, 21.236], [10.34, 1.564, 23.379], [7.1, 6.941, 17.93], [2.368, 8.56, 23.588], [2.158, -0.297, 19.939], [4.77, 5.005, 21.217], [6.039, 8.607, 19.834], [10.129, 5.032, 21.197], [0.956, 8.538, 19.711], [3.834, 8.558, 24.986], [6.498, -0.185, 23.884], [7.613, 1.567, 23.587], [5.086, 5.065, 23.402], [6.498, 6.813, 23.884], [9.349, 0.095, 13.499], [5.129, -0.188, 25.359], [8.957, 3.301, 21.356], [7.944, 3.315, 25.403], [10.031, 8.565, 21.281], [6.241, 3.327, 21.751], [0.87, 1.192, 19.542], [7.611, 8.565, 23.589], [0.912, 3.297, 21.647], [3.834, 1.558, 24.986], [9.09, 1.564, 24.967], [10.383, 6.814, 25.334], [7.942, -0.184, 25.402], [10.339, 5.063, 23.379], [3.832, 5.059, 24.984], [5.085, 8.564, 23.403], [0.981, 6.84, 21.774], [4.847, 9.361, 18.254], [2.686, 6.808, 25.402], [8.648, 8.618, 19.635], [2.686, 3.309, 25.402], [5.129, 6.81, 25.359], [1.254, -0.191, 23.867], [3.772, 3.217, 20.989], [2.255, 6.809, 20.187], [1.254, 3.308, 23.864], [3.621, 5.494, 19.504], [2.685, -0.192, 25.407], [7.523, 3.303, 19.904], [9.09, 5.062, 24.966], [4.92, 1.669, 21.354], [6.244, -0.205, 21.758], [10.384, 3.31, 25.335], [8.971, 6.818, 21.413], [10.381, -0.187, 25.334], [5.129, 3.312, 25.36], [6.198, 6.836, 21.66], [5.086, 1.565, 23.403], [4.637, 8.691, 16.466], [3.648, 6.808, 21.68], [4.79, 8.5, 21.39], [8.979, -0.206, 21.529], [2.368, 1.557, 23.588], [7.472, 6.766, 19.937], [1.253, 6.81, 23.864], [9.089, 8.563, 24.967], [7.448, -0.189, 20.087], [7.612, 5.064, 23.587], [3.485, 8.427, 19.587], [8.664, 1.454, 19.724], [7.944, 6.813, 25.401], [6.498, 3.314, 23.885], [10.339, 8.563, 23.379], [0.865, 5.446, 19.614], [1.054, -0.224, 21.714], [6.089, 1.609, 19.754], [8.993, 4.628, 16.771], [10.168, 7.379, 17.765], [5.361, 5.457, 17.515], [0.908, 2.858, 14.831], [7.195, 8.475, 15.895], [5.774, 1.935, 16.757], [7.08, 2.844, 10.651], [3.463, 0.303, 18.295], [9.654, 8.975, 15.641], [6.668, -0.279, 17.961], [3.75, -0.058, 21.171], [0.791, 0.496, 15.329], [2.155, 3.375, 18.848], [0.358, 3.118, 16.946], [6.832, 5.203, 13.947], [3.137, 10.044, 14.99], [9.524, 1.027, 17.381], [8.703, 5.09, 19.598], [0.945, 9.104, 13.601], [7.39, 0.7, 15.176], [9.737, 3.839, 12.46]]}, "run_times": ["melt and quench of 2 cells with the learned potential PET-MAD, 64 runs (165 atoms): 3,746 to 5,618 s each on 4 vCPUs (AMD EPYC).", "r²SCAN relaxation, 124 runs (165 atoms): 135 to 843 s each on 16 vCPUs (AMD EPYC, Intel Xeon).", "HSE06 single point, 4 runs (165 atoms): 507 to 550 s each on 16 vCPUs (AMD EPYC)."]}